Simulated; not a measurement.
{"formula": "Be2Ge2As3P", "space_group": "C2", "property": "second-order optical susceptibility", "method": {"name": "r²SCAN perturbation theory to third order, for the electrons at low frequency with the ions held", "program": "The DFT code, with our own scripts for the figures over directions", "known_error": "In our tests on CdTe, ZnGeP₂, GaAs and ZnO, whose gaps in r²SCAN are under 1.5 eV, the largest entries were 1.2, 1.2, 1.35 and 3.2 times those measured with infrared light (ZnO's by Zu et al., arXiv:2304.14532), and a smaller entry was far rougher."}, "notes": ["The response has local fields but no excitons, and keeps r²SCAN's own gap, which is about 0.9 eV on its k-mesh, though a mesh can miss the band edges.", "d is half of χ⁽²⁾, in Voigt's notation with x along a, y along b and z normal to both. Symmetry, and Kleinman's at low frequency, gives the entries that aren't listed, and all change sign in the inverted crystal.", "A powder's d is Kurtz and Perry's root mean square over orientations, which ignores phase matching. The largest d is a size, without its sign."], "values": {"powder_d_pm_per_V": 39.5, "largest_d_with_pump_and_harmonic_polarised_alike_pm_per_V": 61.5, "light_polarised_for_that_d": "at θ = 73° from z and φ = 142° from x", "d_pm_per_V": {"d16": -40.5, "d14": 30.5, "d23": 28.1, "d22": -6.82}, "refractive_indices_for_light_polarised": {"at θ = 27° from z and φ = 0° from x": 3.246, "along b": 3.281, "at θ = 63° from z and φ = 180° from x": 3.307}, "miller_ratio_pm_per_V": 0.043}, "structure": {"cell": {"a": 11.984, "b": 5.35, "c": 5.342, "beta": 116.46}, "sites": [["Be", "4c", 0.1216, 0, 0.8631], ["Ge", "4c", 0.1235, 0.4864, 0.379], ["As", "2a", 0, 0.7696, 0], ["As", "4c", 0.2501, 0.2428, 0.2199], ["P", "2b", 0, 0.2189, 0.5]], "relaxed_in": "r²SCAN", "starting_structure": "a calculated one from the Open Quantum Materials Database"}, "ground_state": {"method": "r²SCAN", "program": "dft", "energy_above_hull_meV_per_atom": 3, "magnetic_order": "none"}, "notes_on_the_results": {"notes": ["Miller's ratio is the powder's d over the cube of the mean linear susceptibility. The run bounds its own numerical error at 0.03 pm/V in an entry of d.", "The remaining notes are on the crystal's structure and ground state.", "At its size, the gap in r²SCAN is typically 20 to 40% too narrow, by our tests, and can be under half the real one."]}, "run_times": {"this_property": ["r²SCAN DFPT Raman tensors and χ⁽²⁾ with their ground state (8 atoms, 5×5×5 k-mesh, 10×10×10 k-mesh for the density and further k-points of its own for the field's response): 11 min on 16 vCPUs (AMD EPYC)."]}}